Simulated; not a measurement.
{"formula": "Ba2Mg12Sn7", "space_group": "P-3", "property": "electric field gradients and quadrupole couplings", "method": {"name": "r²SCAN", "program": "dft", "known_error": "In our tests on 74 crystals, 83 quadrupole couplings of various elements lay typically 10% from the measured ones, and within 25% four times in five, though small ones can be far off."}, "notes": ["The gradients are for atoms at rest. Vzz is the tensor's principal value of largest size. A coupling is the size of eQVzz/h, for the isotope's tabulated quadrupole moment Q (Stone, IAEA, INDC(NDS)-0833, 2021). A site's number counts its element's sites in the structure's order.", "Spin–orbit coupling is left out, which can move the gradients at and beside Sn. In our tests it moved some heavy elements' by next to nothing, and Bi's in Bi₂Se₃ by over half.", "The remaining notes are on the crystal's structure and ground state.", "With spin–orbit coupling a gap in r²SCAN is usually too narrow, so it needn't be nearer the real one than the gap without."], "caution": "Some of these results are doubtful; see the notes after them.", "values": {"sites": {"Ba": {"Vzz_1e21_V_per_m2": -4.97, "asymmetry": 0.0, "isotope": "137Ba", "quadrupole_coupling_size_MHz": 28.3, "highest_NQR_line_MHz": 14.2}, "Mg1": {"Vzz_1e21_V_per_m2": -0.42, "asymmetry": 0.37, "Vzz_axis": "at right angles to c (towards a neighbouring Mg)", "isotope": "25Mg", "quadrupole_coupling_size_MHz": 2.0, "highest_NQR_line_MHz": 0.586}, "Mg2": {"Vzz_1e21_V_per_m2": 1.03, "asymmetry": 0.41, "Vzz_axis": "at 84° to its shortest bond (to Sn)", "isotope": "25Mg", "quadrupole_coupling_size_MHz": 4.97, "highest_NQR_line_MHz": 1.44}, "Sn1": {"Vzz_1e21_V_per_m2": 7.29, "asymmetry": 0.0}, "Sn2": {"Vzz_1e21_V_per_m2": -3.36, "asymmetry": 0.86}}}, "structure": {"cell": {"a": 11.712, "c": 4.684}, "sites": [["Ba", "2d", "1/3", "2/3", 0.2422], ["Mg", "6g", 0.0508, 0.4279, 0.7499], ["Mg", "6g", 0.1137, 0.2581, 0.2409], ["Sn", "1a", 0, 0, 0], ["Sn", "6g", 0.1157, 0.7039, 0.7438]], "relaxed_in": "r²SCAN", "starting_structure": "a calculated one from the Alexandria database"}, "ground_state": {"method": "r²SCAN", "program": "dft", "energy_above_hull_meV_per_atom": 0, "magnetic_order": "none"}, "notes_on_the_results": {"notes": ["Where the asymmetry is near 1, Vzz's sign and axis say little.", "The remaining notes are on the crystal's structure and ground state.", "In r²SCAN, a gap as narrow as this crystal's is often half the real one, or less."]}, "run_times": {"this_property": ["r²SCAN single point with electric field gradients (21 atoms, 81 k-points): 11 s on 16 vCPUs (AMD EPYC)."]}}